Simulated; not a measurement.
{"defect": "Al in place of Hf", "place": "2.2 Å from the electrode's outer plane at interface 1", "stack": "monoclinic HfO₂(001) between TaC(001) electrodes", "series": ["Al in place of the oxide's cation, in a stack of monoclinic HfO₂(001) between TaC(001) electrodes, by its depth", "Impurities in place of the oxide's cation at interface 1, in a stack of monoclinic HfO₂(001) between TaC(001) electrodes, by the element", "Al in place of the oxide's cation at the interface, for monoclinic HfO₂ between electrodes, by the electrode"], "model": "The clean cell has 310 atoms and an area of 132 Å², with sides of 11.5 and 11.6 Å. It repeats the electrode and the oxide with no vacuum, so it's a shorted capacitor with two interfaces, whose outer planes of metal are 19.3 Å apart. The electrode is 5 atomic planes of rock-salt TaC(001). It's strained by +1.8% and +0.5% in the plane, to fit the oxide, which has r²SCAN's lattice. The oxide has its exact formula, with no further oxygen for the electrode. From interface 1 to 2, its planes of 10 cations have 13, 17, 20, 20, 20, 18 and 12 O atoms before, between and after them. The electrode has drawn O outwards, so that the oxide's outer layers are rebuilt and have O vacancies of their own. The learned potential PET-MAD annealed its faces from 2200 K, with springs that kept the electrode whole and the layers from mixing. r²SCAN took the lowest of 2 such stacks, tried 14 local disturbances on it (none of the last round lowered it by over 0.06 eV), and relaxed its atoms and period. It is one model, and a real interface has many structures. ", "method": "Plane-wave PAW DFT, with waves that fade out about a cutoff of 510 eV and end at 561, a shifted 2×2×1 k-mesh and 0.2 eV of Gaussian smearing, extrapolated to none. The meta-GGA r²SCAN relaxed all the atoms. The screened hybrid HSE06, the meta-GGA LAK and the GGA PBEsol are single points on its structures. Each functional's last run had a search for lower electronic states, and a free spin unless a note says otherwise. A hybrid gives the oxide the widest gap of these, and is the least suited to the metal. The learned potential PET-MAD relaxed 13 starts at this site. r²SCAN relaxed 4 of the resulting forms. Before r²SCAN's lowest form was chosen, another learned potential relaxed 64 distortions of the best so far, which gave no new form to try. The lattice is the clean stack's. Every formation energy includes r²SCAN's step to a 4×4×1 mesh, which is −0.01 eV. The oxide's band edges are its bulk's in the same functional, lined up by the potential at its inner atoms. The cell is neutral, so any charge on the defect comes from the electrodes, whose Fermi level sets it. Every value is for this cell's 7.5 × 10¹³ defects per cm², with no correction to a lone defect. Inside the oxide that density favours smaller charges, lowers a positive defect's levels and raises a negative one's. No value has vibrations or temperature.", "known_errors": "Against 10 measured barriers for electrons, in stacks with stoichiometric interfaces, HSE06 was 1.34 eV off on average (42% of their size), mostly too low. That failed our check, as it did no better between like cases than predicting no change. Against 8 measured barriers for electrons, in stacks with oxidised interfaces, HSE06 was 0.80 eV off on average (25% of their size), mostly too low. That failed our check, as it did no better between like cases than predicting no change. A defect's shift of the barrier had the measured sign in 9 of 9 cases in HSE06, as a median over sites, though 7 of those medians were under 0.1 eV. No formation energy or size of a shift was checked. Where this model's barriers differ from a real gate's, a defect inside the oxide can take another charge there, and its energy differs by about its charge times that. In r²SCAN, doubling the cell's area (at one k-point) lowered the formation energies of charged defects inside the oxide by 0.07 to 0.21 eV in HfO₂ (four cases, averaging 3.5% of their mean size) and by 0.4 to 0.5 eV in SiO₂ (three, 23%). It moved two in amorphous Al₂O₃ by −0.1 and +0.7 eV, the second of which had rebuilt the small cell's glass, and two at an interface by up to 0.06 eV. A harder search, from other random starts, agreed within 0.02 eV in 22 of 23 sampled cases, and lowered one O vacancy in a glass by 1.4 eV (23%). Both used only PET-MAD. Further starts from another learned potential lowered 5 of 50 cases by over 0.1 eV, by a median of 0.4 eV (19%) and up to 4.8, and the method says whether this case had those. No search annealed, so a lower form can still be missed, above all in a glass.", "conventions": "A formation energy exchanges atoms with fcc Al and hcp Hf. A solid element has its r²SCAN structure and no spin, and a hybrid's energy for a metal is a doubtful zero. Edges and peaks count from the Fermi level, and the near atoms' places from the defect, with z rising through the oxide from interface 1 to 2. The barrier runs from the Fermi level to the oxide's conduction edge. The bands' shift fades towards a far electrode because the two are shorted. The barrier's shift follows that of the bands back to the nearer interface, and a positive one raises the electrode's effective work function. A peak is one in the density of Kohn–Sham states on the oxide's atoms near the defect, between −5 and +2.8 eV, and isn't a charge transition level. An orbital of both spins that lay wholly on those atoms would count as two states.", "the_site_in_the_clean_stack_in_r²SCAN": [{"atom": "Hf143", "bonds_angstrom": ["O 1.99", "O 2.06", "O 2.14", "O 2.15", "C 2.24", "O 2.46"], "bader_charge": 2.5}], "formation_energy_eV": {"HSE06": 1.39, "LAK": 1.14, "r²SCAN": 1.39, "PBEsol": 1.52}, "shift_of_that_barrier_eV": {"HSE06": 0.16, "LAK": 0.15, "r²SCAN": 0.14, "PBEsol": 0.12}, "agreement_of_the_functionals": {"formation_energy": "the same sign in all, with a spread of 0.38 eV, or 28% of its mean size", "shift_of_the_barrier": "the same sign in all, with a spread of 0.04 eV, or 28% of its mean size"}, "relaxed_structure": {"r²SCAN": {"bonds_angstrom": {"Al311": {"O153": 1.81, "O158": 1.84, "O134": 1.94, "O137": 2.11, "C107": 2.12}}, "largest_move_of_a_host_atom_angstrom": {"within 5 Å": 0.35, "beyond": 0.18}, "near_atoms_angstrom": {"Al311": [0.0, 0.0, 0.0], "O153": [-1.03, 1.35], "O158": [1.78, 0.02], "O134": [-1.73, -0.87, -0.1], "O137": [2.11, 0.16, -0.05], "C107": [-0.03, -0.43, -2.08], "O164": [-1.32, 0.39, 2.49], "Ta110": [-0.47, 1.79, -2.21], "O138": [0.28, -2.99, -0.12], "Ta109": [2.21, 0.05, -2.2], "Hf148": [2.19, -2.32, 0.34], "Hf150": [-2.98, -0.23, 1.33], "Ta118": [-2.3, -0.87, -2.21], "Hf174": [-0.27, -1.48, 3.06], "C105": [1.75, 2.2, -2.11], "Ta117": [0.32, -2.84, -2.2], "C108": [-2.71, 1.25, -2.13]}}}, "electrons": {"HSE06": {"those_edges_as_the_layer_of_defects_shifts_them_eV": {"valence": -4.72, "conduction": 0.96}, "peaks_that_it_adds_in_that_gap": [{"eV": -4.37, "state": "filled", "states_on_the_near_atoms": 0.7, "mostly_on": ["O158", "O137", "O153", "O134"]}], "bader_electrons_gained_by_the_electrode": -0.26, "bader_charges": {"Al311": 2.54, "O153": -1.47, "O158": -1.52, "O134": -1.49, "O137": -1.46, "C107": -2.14}, "their_changes_from_the_clean_stack": {"O153": -0.12, "O158": -0.16, "O134": -0.08, "O137": -0.05, "C107": -0.11}, "spin_on_the_near_atoms_muB": 0.0, "shift_of_the_oxide's_bands_eV_by_distance_from_that_interface": {"5 Å": 0.1, "8 Å": 0.11, "10 Å": 0.09, "13 Å": 0.07, "15 Å": 0.04}}, "LAK": {"those_edges_as_the_layer_of_defects_shifts_them_eV": {"valence": -4.08, "conduction": 0.72}, "peaks_that_it_adds_in_that_gap": "none found", "bader_electrons_gained_by_the_electrode": -0.26, "bader_charges": {"Al311": 2.56, "O153": -1.47, "O158": -1.52, "O134": -1.49, "O137": -1.46, "C107": -2.27}, "their_changes_from_the_clean_stack": {"O153": -0.12, "O158": -0.15, "O134": -0.08, "O137": -0.05, "C107": -0.11}, "spin_on_the_near_atoms_muB": 0.0, "shift_of_the_oxide's_bands_eV_by_distance_from_that_interface": {"5 Å": 0.09, "8 Å": 0.11, "10 Å": 0.08, "13 Å": 0.07, "15 Å": 0.03}}, "r²SCAN": {"oxide_edges_nearest_the_defect_in_the_clean_stack_eV": {"valence": -4.0}, "those_edges_as_the_layer_of_defects_shifts_them_eV": {"valence": -3.92, "conduction": 0.67}, "peaks_that_it_adds_in_that_gap": "none found", "bader_electrons_gained_by_the_electrode": -0.23, "bader_charges": {"Al311": 2.55, "O153": -1.45, "O158": -1.5, "O134": -1.47, "O137": -1.44, "C107": -2.13}, "their_changes_from_the_clean_stack": {"O153": -0.13, "O158": -0.16, "O134": -0.08, "O137": -0.06, "C107": -0.12}, "spin_on_the_near_atoms_muB": 0.0, "shift_of_the_oxide's_bands_eV_by_distance_from_that_interface": {"5 Å": 0.08, "8 Å": 0.1, "10 Å": 0.08, "13 Å": 0.06, "15 Å": 0.03}}, "PBEsol": {"those_edges_as_the_layer_of_defects_shifts_them_eV": {"valence": -3.44, "conduction": 0.53}, "peaks_that_it_adds_in_that_gap": "none found", "bader_electrons_gained_by_the_electrode": -0.2, "bader_charges": {"Al311": 2.49, "O153": -1.4, "O158": -1.45, "O134": -1.42, "O137": -1.39, "C107": -1.99}, "their_changes_from_the_clean_stack": {"O153": -0.13, "O158": -0.17, "O134": -0.09, "O137": -0.06, "C107": -0.13}, "spin_on_the_near_atoms_muB": 0.0, "shift_of_the_oxide's_bands_eV_by_distance_from_that_interface": {"5 Å": 0.07, "8 Å": 0.09, "10 Å": 0.07, "13 Å": 0.06, "15 Å": 0.03}}}, "run_times": ["search of the defect's forms with the learned potential PET-MAD (310 atoms): 249 s on 16 vCPUs (AMD EPYC).", "relaxation with r²SCAN, 5 runs (310 atoms): 148 to 1,196 s each on 32 vCPUs (AMD EPYC, AMD EPYC 9755, Intel Xeon).", "single point with r²SCAN, 4 runs (310 atoms): 524 to 2,795 s each on 32 vCPUs (AMD EPYC, Intel Xeon).", "relaxations with a learned potential, and not DFT (310 atoms): 23 s on one shared H100.", "single point with HSE06 (310 atoms): 305 s on one H200.", "single point with HSE06 (310 atoms): 358 s on one H100.", "single point with LAK, 2 runs (310 atoms): 1,358 to 2,465 s each on 32 vCPUs (AMD EPYC, Intel Xeon).", "single point with PBEsol, 2 runs (310 atoms): 994 to 1,516 s each on 32 vCPUs (AMD EPYC)."]}